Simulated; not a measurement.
{"material": "Fm-3m LuS(100) on Fd-3m TiW(110) [bcc (110)]", "family": "joints between two conductors", "design": {"substrate": "TiW", "film": "LuS", "fit": 1}, "method": "One abrupt interface between two stoichiometric slabs in vacuum, at 0 K, with the film strained to the substrate. Indices are on the axes of each space group's standard setting. Each crystal was relaxed beforehand in r²SCAN+rVV10 in VASP. The learned potential PET-MAD ranked its faces and endings, and with D3 chose the arrangement, and but for magnetic metals and some other magnets set the film's thinning and inner displacements and each slab's far face, which DFT holds as they are. r²SCAN+rVV10 in our DFT code (PAW, 480 eV, dipole correction) relaxed up to 6 Å on each side of the interface, and the same atoms of each slab alone, for up to three pairs of endings. The values are those of the pair with the highest work of separation less the cost of its two cuts, which is the potential's less what the bare slabs gain in DFT.", "check_against_measurements": {"summary": "The works were compared with published values for 30 pairs. The 6 pairs of solid elements, whose values rest on estimated surface energies, were 0.27 J/m² off (root mean square), but the 24 of a metal on a carbide, nitride or boride, mostly measured as liquid drops and then raised by 28% (the median by which the solid metals' calculated surface energies exceed their liquids' measured surface tensions), were 1.3 J/m² too high on average, and their differences hardly beat predicting none (1.15 against 1.26 J/m²). The work functions of 41 faces, nearly all of elements, were 0.31 eV off, and 0.11 eV too low on average. Works between other compounds, and the distance, are unchecked. About a fifth of the library was added after this comparison: most of its magnets, ordered alloys and semimetals, every crystal of over 24 atoms, and those with Pr, Nd or a noble gas.", "properties": {"work of separation": {"bar": "missed, with an error in a change of 1.18 J/m², against a bar of 0.45 and 1.44 for predicting no change", "least_change_taken_as_resolved": "1.45 J/m²"}, "contact potential": {"bar": "missed, with an error in a change of 0.41 eV, against a bar of 0.30 and 0.82 for predicting no change", "least_change_taken_as_resolved": "0.45 eV"}}}, "known_limit": "Where our DFT code holds a lanthanide's 4f shell in the core, it uses pslibrary's PAW files with an added f projector. That projector was set by agreement with VASP, so a repeat in VASP isn't wholly independent.", "warnings": ["The 4f electrons of Lu are held in the core, as for a trivalent atom, by pslibrary's PAW files with an added f projector that was set by agreement with VASP.", "TiW is a small ordered cell, which stands for a crystal whose mixed atoms are usually disordered.", "Nothing tests how far the two crystals would react in time, or whether this interface could be grown. Other faces, endings or oxygen contents can give very different values."], "substrate": {"formula": "TiW", "space_group": "Fd-3m", "lattice_lengths_A": [6.341, 6.341, 6.341], "face": "(110)", "cells_in_the_ending": 1, "outer_planes_before_relaxing": "Ti₂W₂, Ti₂W₂ at 2.2 Å", "on_the_relaxed_bare_face": "each element's outermost atom lies at a depth of 0.0 Å for Ti and 0.2 Å for W", "bare_work_function_eV": 4.63}, "film": {"formula": "LuS", "space_group": "Fm-3m", "lattice_lengths_A": [5.339, 5.339, 5.339], "face": "(100)", "cells_in_the_ending": 1, "outer_planes_before_relaxing": "LuS, LuS at 2.7 Å", "on_the_relaxed_bare_face": "each element's outermost atom lies at a depth of 0.0 Å for S and 0.4 Å for Lu", "note": "The lattice lengths are the unstrained crystal's, and the bare levels the strained film's.", "bare_work_function_eV": 2.51}, "fit": "6 cells of LuS(100) on 3 of TiW(110), with [011] along [1-1-2], in 85.3 Å² and 132 atoms; the film is strained by +2.9% and −3.0% in the plane and +0.2% along its normal", "values": {"work_of_separation_J_per_m2": 2.3, "shortest_distance_across_A": 2.51, "contact_potential_eV": -2.12}, "standard_errors": {}, "definitions": {"work_of_separation_J_per_m2": "The energy to part the interface into two relaxed slabs, with the film still strained.", "shortest_distance_across_A": "The shortest distance between an atom of the substrate and one of the film.", "contact_potential_eV": "The film's work function less the substrate's, on the bare faces that join."}, "search": ["the learned potential PET-MAD, with D3's dispersion, relaxed 32 placings, and has a work of separation of 2.55 J/m² for this one", "TiW ends, before relaxing and in one cell of its face, in Ti₂W₂, Ti₂W₂ at 2.2 Å", "LuS ends, before relaxing and in one cell of its face, in LuS, LuS at 2.7 Å", "TiW's indices are on its ordered cell's axes, and its (110) is the (110) face of its parent bcc"], "other_endings": [], "bonding": "shortest distance across 2.51 Å (S–Ti, the film's atom first); contacts within 1.17 times their covalent radii and 0.7 Å of both atoms' shortest: S–Ti 7.0 per nm² at 2.51–3.07 Å, Lu–W 7.0 per nm² at 2.80–3.08 Å, S–W 4.7 per nm² at 2.85–2.88 Å, Lu–Ti 8.2 per nm² at 3.09–3.40 Å", "structure": {"cell_A": [[4.484, 6.341, 0.0], [-8.968, 6.341, 0.0], [0.0, 0.0, 38.4]], "symbols": "Ti Ti W W Ti Ti W W Ti Ti W W Ti Ti W W Ti Ti W W Ti Ti W W Ti Ti W W Ti Ti W W Ti Ti W W Ti Ti W W Ti Ti W W Ti Ti W W Ti Ti W W Ti Ti W W Ti Ti W W Ti Ti W W Ti Ti W W Ti Ti W W Lu S Lu S Lu S Lu S Lu S Lu S Lu S Lu S Lu S Lu S Lu S Lu S Lu S Lu S Lu S Lu S Lu S Lu S Lu S Lu S Lu S Lu S Lu S Lu S Lu S Lu S Lu S Lu S Lu S Lu S", "substrate_atoms": 72, "positions_from_the_learned_potential_A": [[-4.48, 11.12, 6.85], [-2.24, 9.49, 6.85], [-2.24, 6.34, 7.03], [-4.48, 7.92, 7.03], [-2.24, 7.93, 9.13], [-4.48, 6.34, 9.13], [-4.49, 9.52, 9.09], [-2.24, 11.09, 9.09], [-4.48, 11.1, 11.35], [-2.24, 9.51, 11.35], [-2.24, 6.34, 11.35], [-4.48, 7.93, 11.35], [-2.25, 7.93, 13.6], [-4.49, 6.35, 13.59], [-4.48, 9.52, 13.59], [-6.72, 4.76, 13.59], [-4.47, 11.14, 15.86], [-2.23, 9.49, 15.84], [-2.24, 6.37, 15.8], [-4.47, 7.94, 15.84], [-2.28, 7.89, 18.22], [-4.46, 6.28, 18.09], [-4.45, 9.55, 17.97], [-6.71, 4.78, 18.0], [0.0, 4.78, 6.85], [-6.72, 9.49, 6.85], [-6.72, 6.34, 7.03], [-0.0, 1.57, 7.03], [-6.73, 7.93, 9.13], [-4.48, 12.68, 9.13], [-0.0, 3.18, 9.09], [2.24, 4.75, 9.09], [0.0, 4.76, 11.35], [2.24, 3.17, 11.35], [-6.73, 6.34, 11.35], [0.0, 1.59, 11.35], [-6.72, 7.93, 13.59], [-8.96, 6.34, 13.6], [0.01, 3.17, 13.56], [2.25, 4.77, 13.59], [0.03, 4.8, 15.77], [-6.71, 9.53, 15.79], [-6.71, 6.34, 15.84], [0.01, 1.55, 15.8], [-6.7, 8.05, 18.04], [-8.86, 6.42, 18.3], [-0.02, 3.2, 17.76], [2.28, 4.72, 18.0], [-4.48, 4.78, 6.85], [-2.24, 3.15, 6.85], [2.24, 6.34, 7.03], [-0.0, 7.92, 7.03], [-2.24, 1.59, 9.13], [-0.0, 6.34, 9.13], [-4.49, 3.18, 9.09], [-2.24, 4.75, 9.09], [-4.48, 4.76, 11.35], [-2.24, 3.17, 11.35], [2.24, 6.34, 11.35], [-0.0, 7.93, 11.35], [2.24, 7.91, 13.6], [0.0, 6.36, 13.6], [0.0, 9.5, 13.59], [-2.24, 4.76, 13.56], [-4.49, 4.75, 15.8], [-2.27, 3.12, 15.77], [2.25, 6.36, 15.9], [0.0, 7.91, 15.9], [-2.27, 1.72, 18.34], [0.0, 6.16, 18.34], [-4.52, 3.21, 18.02], [-2.24, 4.71, 17.75], [-3.43, 10.24, 31.24], [-5.29, 4.43, 31.55], [-5.3, 4.43, 28.74], [-3.43, 10.25, 28.67], [-3.43, 10.25, 26.04], [-5.3, 4.43, 26.04], [-5.3, 4.44, 23.28], [-3.43, 10.24, 23.36], [-3.41, 10.25, 20.68], [-5.29, 4.46, 20.34], [-0.44, 8.13, 31.24], [-2.31, 2.32, 31.55], [-2.31, 2.32, 28.74], [-0.44, 8.13, 28.67], [-0.44, 8.13, 26.04], [-2.31, 2.32, 26.04], [-2.3, 2.32, 23.4], [-0.44, 8.15, 23.4], [-0.39, 8.17, 20.74], [-2.27, 2.27, 20.8], [2.55, 6.02, 31.24], [-8.28, 6.55, 31.55], [-8.29, 6.55, 28.74], [2.55, 6.02, 28.67], [2.55, 6.02, 26.04], [-8.29, 6.55, 26.04], [-8.28, 6.55, 23.37], [2.55, 6.0, 23.4], [2.5, 5.99, 20.74], [-8.37, 6.55, 20.76], [-5.67, 7.07, 31.24], [-3.05, 7.6, 31.55], [-3.06, 7.6, 28.74], [-5.67, 7.08, 28.67], [-5.67, 7.08, 26.04], [-3.06, 7.6, 26.04], [-3.06, 7.6, 23.32], [-5.67, 7.07, 23.36], [-5.74, 7.06, 20.72], [-3.03, 7.58, 20.65], [-2.68, 4.96, 31.24], [-0.06, 5.49, 31.55], [-0.07, 5.49, 28.74], [-2.68, 4.96, 28.67], [-2.68, 4.96, 26.04], [-0.07, 5.49, 26.04], [-0.07, 5.49, 23.4], [-2.7, 4.96, 23.32], [-2.64, 4.92, 20.51], [-0.08, 5.55, 20.8], [0.31, 2.85, 31.24], [-6.04, 9.72, 31.55], [-6.05, 9.72, 28.74], [0.31, 2.85, 28.67], [0.31, 2.85, 26.04], [-6.04, 9.72, 26.04], [-6.04, 9.71, 23.28], [0.32, 2.85, 23.33], [0.31, 2.89, 20.52], [-6.01, 9.69, 20.31]], "relaxed_positions_A": [[-4.48, 11.12, 6.85], [-2.24, 9.49, 6.85], [-2.24, 6.34, 7.03], [-4.48, 7.92, 7.03], [-2.24, 7.93, 9.13], [-4.48, 6.34, 9.13], [-4.49, 9.52, 9.09], [-2.24, 11.09, 9.09], [-4.48, 11.1, 11.35], [-2.24, 9.51, 11.35], [-2.24, 6.34, 11.35], [-4.48, 7.93, 11.35], [-2.26, 7.93, 13.61], [-4.49, 6.34, 13.57], [-4.48, 9.53, 13.58], [-6.73, 4.75, 13.58], [-4.47, 11.15, 15.88], [-2.26, 9.47, 15.87], [-2.26, 6.36, 15.8], [-4.49, 7.93, 15.82], [-2.38, 7.84, 18.26], [-4.54, 6.21, 17.98], [-4.45, 9.59, 17.95], [-6.75, 4.71, 17.97], [0.0, 4.78, 6.85], [-6.72, 9.49, 6.85], [-6.72, 6.34, 7.03], [-0.0, 1.57, 7.03], [-6.73, 7.93, 9.13], [-4.48, 12.68, 9.13], [-0.0, 3.18, 9.09], [2.24, 4.75, 9.09], [0.0, 4.76, 11.35], [2.24, 3.17, 11.35], [-6.73, 6.34, 11.35], [0.0, 1.59, 11.35], [-6.72, 7.93, 13.57], [-8.96, 6.34, 13.62], [-0.0, 3.18, 13.55], [2.24, 4.77, 13.59], [0.02, 4.82, 15.79], [-6.71, 9.56, 15.79], [-6.72, 6.34, 15.83], [0.01, 1.56, 15.8], [-6.66, 8.09, 17.98], [-8.82, 6.45, 18.31], [-0.01, 3.21, 17.74], [2.28, 4.75, 17.97], [-4.48, 4.78, 6.85], [-2.24, 3.15, 6.85], [2.24, 6.34, 7.03], [-0.0, 7.92, 7.03], [-2.24, 1.59, 9.13], [-0.0, 6.34, 9.13], [-4.49, 3.18, 9.09], [-2.24, 4.75, 9.09], [-4.48, 4.76, 11.35], [-2.24, 3.17, 11.35], [2.24, 6.34, 11.35], [0.0, 7.93, 11.35], [2.24, 7.9, 13.6], [-0.01, 6.36, 13.6], [-0.01, 9.5, 13.59], [-2.25, 4.74, 13.55], [-4.51, 4.71, 15.8], [-2.28, 3.1, 15.79], [2.24, 6.37, 15.9], [-0.02, 7.9, 15.9], [-2.28, 1.72, 18.35], [0.01, 6.16, 18.33], [-4.55, 3.17, 17.98], [-2.27, 4.68, 17.73], [-3.42, 10.25, 31.23], [-5.28, 4.44, 31.55], [-5.29, 4.44, 28.73], [-3.42, 10.25, 28.67], [-3.42, 10.25, 26.03], [-5.29, 4.44, 26.03], [-5.31, 4.46, 23.28], [-3.42, 10.24, 23.38], [-3.4, 10.26, 20.72], [-5.29, 4.49, 20.41], [-0.43, 8.13, 31.23], [-2.29, 2.32, 31.55], [-2.3, 2.32, 28.73], [-0.43, 8.14, 28.67], [-0.43, 8.14, 26.03], [-2.3, 2.32, 26.03], [-2.29, 2.3, 23.37], [-0.43, 8.16, 23.41], [-0.37, 8.2, 20.76], [-2.25, 2.26, 20.8], [2.56, 6.02, 31.23], [-8.27, 6.55, 31.55], [-8.28, 6.55, 28.73], [2.56, 6.02, 28.67], [2.56, 6.02, 26.03], [-8.28, 6.55, 26.03], [-8.26, 6.54, 23.35], [2.57, 6.0, 23.41], [2.52, 5.97, 20.75], [-8.35, 6.56, 20.77], [-5.66, 7.08, 31.23], [-3.04, 7.61, 31.55], [-3.04, 7.61, 28.73], [-5.66, 7.08, 28.67], [-5.66, 7.08, 26.03], [-3.04, 7.61, 26.03], [-3.05, 7.61, 23.34], [-5.66, 7.08, 23.37], [-5.7, 7.07, 20.73], [-2.99, 7.6, 20.73], [-2.67, 4.96, 31.23], [-0.05, 5.49, 31.55], [-0.06, 5.49, 28.73], [-2.67, 4.97, 28.67], [-2.67, 4.96, 26.03], [-0.06, 5.49, 26.03], [-0.06, 5.52, 23.37], [-2.68, 4.96, 23.32], [-2.64, 4.92, 20.49], [-0.08, 5.57, 20.8], [0.32, 2.85, 31.23], [-6.03, 9.72, 31.55], [-6.03, 9.72, 28.73], [0.32, 2.85, 28.67], [0.32, 2.85, 26.03], [-6.03, 9.72, 26.03], [-6.01, 9.7, 23.28], [0.32, 2.86, 23.33], [0.33, 2.9, 20.5], [-5.99, 9.67, 20.37]], "largest_force_eV_per_A": 0.051}, "run_times": ["structure search with the learned potential PET-MAD and D3 (132 atoms): 100 s on 16 vCPUs (Intel Xeon).", "r²SCAN+rVV10 relaxation of a slab in our DFT code, 2 runs (60 to 132 atoms): 124 to 2,276 s each on 16 vCPUs (AMD EPYC).", "r²SCAN+rVV10 single point of a slab in our DFT code, 2 runs (60 to 132 atoms): 92 to 2,442 s each on 16 vCPUs (AMD EPYC).", "r²SCAN+rVV10 relaxation of a slab in our DFT code (72 atoms): 97 s on 16 vCPUs (AMD EPYC).", "r²SCAN+rVV10 single point of a slab in our DFT code (72 atoms): 102 s on 16 vCPUs (AMD EPYC)."]}